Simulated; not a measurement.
{"fragment": "Si", "formula": "Si", "covered_by": "Si*, 8 in the cell, or 7.8 a nm²", "face": "Ir(111)", "about": "Part of a network of reactions for the thermal atomic layer deposition of Ir on itself. The slab was cut from the crystal at rev-vdW-DF2's lattice (a = 3.859 Å), and is 11.1 Å thick, with its lowest 67% of atoms held. In rev-vdW-DF2's tests of this slab with Cl, CO and an adatom, a finer k-mesh than the energies' moved an energy of adsorption by up to 0.02 eV (1.0%), a wider cell (where the site was the same) by 0.05 eV (2.3%), and more held layers by 0.06 eV (2.9%), where the percentages are of those energies' mean size.", "method": "Plane-wave PAW DFT in our DFT code. rev-vdW-DF2 made the structures and vibrations, from starts that learned potentials proposed, and r²SCAN+rVV10, optB88-vdW and RPBE are single points on those structures. optB88-vdW is close kin to rev-vdW-DF2, so their agreement shows little. RPBE has no dispersion, so it binds large fragments too weakly, to the slab and to each other. A star marks what is adsorbed. Energies are electronic, with no zero-point energy unless they say so. PET-MAD ran with D3 dispersion. The slab is Ir96, with its lowest 64 atoms held, in a cell of 1.03 nm² by 25 Å, with a dipole correction. Its k-mesh is 2×2 shifted for structures and 3×3 shifted for energies, which are extrapolated from a Gaussian smearing of 0.2 eV. Each energy had a search for lower electronic states. rev-vdW-DF2's also tested for a magnet, and the other methods have spin only where it found one. In a bond or a structure the slab's atoms are marked (s) and the layer's (l), and z is from the slab's highest atom under the layer alone. Atoms count as bonded within 1.22 times the sum of their covalent radii plus 0.1 Å, and hollows of different stacking aren't told apart. Wavenumbers are with the slab held still, so by the reduced mass the stretch of a bond to one of its atoms is too low, by up to about half where that atom is much the lighter. The layer is held still too, so the stretch of a heavy atom's bond to one of its light atoms can be several times too low. The layer serves as the surface. Its atoms stay near their places in the lowest arrangement found in which all touch the slab, and none of the slab's moves by over about 1.8 Å. Each energy is taken against that layer alone. Whatever the equation names is added to the whole layer. Whether such a layer would form, or last at a process's temperature, isn't tested here.", "the_layer_alone_in_rev-vdW-DF2": {"copies_by_their_bonds": {"Si to 3 Ir": 8}, "contacts_of_bonding_length_between_copies": {"Si–Si": 8}}, "known_errors": ["Against 9 binding energies of H, O and small molecules on Ru, Rh and Ir, derived from measurements, the mean absolute error was 0.33 eV (29% of the mean size) in rev-vdW-DF2, 0.49 (43%) in r²SCAN+rVV10, 0.33 (29%) in optB88-vdW and 0.29 (25%) in RPBE. In rev-vdW-DF2, all of them were too strong. RPBE's error is mostly that of NH₃ and two alkanes, which it binds too weakly or not at all. In rev-vdW-DF2, 7 differences between them of over 0.2 eV (0.61 on average) were 25% off, and 100% had the right sign. So rev-vdW-DF2 missed our pass mark (0.2 eV and 25%, with differences under 50% off and 85% right in sign). Trends between faces are barely tested. No measured case had a halogen, a precursor or a large ligand, or was on Mo or a compound.", "No measured case had B, Si, P, a bare cluster or a C–C scission, and the error in an energy of formation grows with each atom.", "That check is of clean faces. Among spectators only two values were checked, water's binding among O on Ru and CO's barrier to burning among O on Rh (with 0.44 of a layer, against the measured 0.5), and the mean absolute error was 0.18 eV (20% of the mean size) in rev-vdW-DF2, 0.33 (37%) in r²SCAN+rVV10, 0.18 (21%) in optB88-vdW and 0.27 (30%) in RPBE. These are too few for a pass.", "A lower arrangement may exist. A fragment that is no step's reactant has seldom had such a start.", "Of 161 random states and tops on covered faces, a search twice as long from another seed found one lower by over 0.1 eV for 29 (18%), by 1.12 eV at most, and only a higher one for 25. It found one for 1 of the 2 that had none.", "In 14 random cases with no spin in the narrower cells, VASP's r²SCAN+rVV10 gave the saddles' heights over their two ends within 0.008 eV of this program's on average (1.0% of their mean size), and 0.04 eV at worst."], "search": "The learned potential PET-MAD relaxed 32 starts. Another learned potential relaxed the lowest again, with more starts. DFT relaxed 1 of the proposed structures.", "reaction": "SiH4(g) → Si* + 2 H2(g)", "its_energy_eV": {"covered": {"rev-vdW-DF2": -0.76, "r²SCAN+rVV10": -0.76, "optB88-vdW": -0.57, "RPBE": -0.47, "range": "0.29 eV, 45% of their mean size (0.19 eV without RPBE)", "signs": "agree"}, "clean": {"rev-vdW-DF2": -1.61, "r²SCAN+rVV10": -1.7, "optB88-vdW": -1.48, "RPBE": -1.2}}, "rise_from_the_clean_face_eV": {"rev-vdW-DF2": 0.85, "r²SCAN+rVV10": 0.94, "optB88-vdW": 0.91, "RPBE": 0.73, "range": "0.21 eV, 24% of their mean size (0.09 eV without RPBE)", "signs": "agree"}, "in_rev-vdW-DF2": {"bonded": "Si to 3 Ir and 2 Si", "bonded_on_the_clean_face": "Si to 3 Ir", "bonds_to_the_slab_Å": {"Si1–Ir(s)": [2.44, 2.48, 2.48], "Si1–Si(l)": [2.63, 2.74]}, "bader_charge_e": 0.67, "work_function_eV": {"the_layer_alone": 5.23, "with_it": 5.22}, "wavenumbers_cm-1": "185 210 284", "structure_Å": "Si1 0.00 0.00 1.91; Ir(s) -1.51 -0.92 0.18; Ir(s) 1.23 -0.92 -0.03; Ir(s) -0.13 1.49 -0.01; Si(l) -1.55 2.25 1.86; Si(l) 2.62 -0.09 1.88"}, "run_times": ["a search for a fragment's layers with the learned potential PET-MAD (114 atoms): 1,962 s on 16 vCPUs (AMD EPYC).", "anneals by molecular dynamics, and relaxations with a learned potential, and not DFT (104 atoms): 110 s on one shared H100.", "relaxations with a learned potential, and not DFT, 2 runs (104 to 105 atoms): 1 to 4 s each on one shared H100.", "rev-vdW-DF2 relaxation of a slab in our DFT code, 6 runs (104 to 105 atoms): 64 to 122 s each on 16 vCPUs (AMD EPYC).", "rev-vdW-DF2 single point on a slab in our DFT code, with a search for lower electronic states, 4 runs (104 to 105 atoms): 58 to 744 s each on 16 vCPUs (AMD EPYC).", "a search for a fragment's poses with the learned potential PET-MAD (105 atoms): 146 s on 16 vCPUs (Intel Xeon).", "r²SCAN+rVV10 single point on a slab in our DFT code, with a search for lower electronic states, 2 runs (104 to 105 atoms): 298 to 906 s each on 16 vCPUs (Intel Xeon).", "optB88-vdW single point on a slab in our DFT code, with a search for lower electronic states, 2 runs (104 to 105 atoms): 67 to 137 s each on 16 vCPUs (AMD EPYC, Intel Xeon).", "RPBE single point on a slab in our DFT code, with a search for lower electronic states, 2 runs (104 to 105 atoms): 66 to 162 s each on 16 vCPUs (AMD EPYC, Intel Xeon).", "rev-vdW-DF2 force constants of an adsorbate by finite differences in our DFT code (105 atoms): 137 s on 16 vCPUs (AMD EPYC)."]}